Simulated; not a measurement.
{"formula": "YAu11Ga", "space_group": "C2/m", "property": "orbital make-up of the electronic states", "method": {"name": "r²SCAN, with Löwdin's projections of the states", "program": "our DFT code", "known_error": "In our tests on 61 crystals, our DFT code and VASP agreed within 0.05 eV on a centre and 1 point on a share nine times in ten, but another choice of orbitals often changes a share by 10 to 60% of itself, and typically moves a centre by 0.1 eV, or by 0.3 for an early metal's d and 0.7 for a metal's p."}, "notes": ["Our DFT code projects the states on free atoms' orbitals, made orthogonal by Löwdin's method, and our own script averages over energy, so counts and shares are approximate.", "A shell's centre is the mean energy of the middle 80% of its filled states, over all its element's atoms, and its marks are the means around their 10% and 90% points. Its count includes its share of the bonds, so a formally empty shell has one too.", "Energies are from the Fermi level, and states are counted down to −12 eV, or −17 for Y 4d, Ga 4s and Ga 4p. A shell may have gaps between its marks, so its centre is a mean and needn't be a level. Weight in a distant band can pull a mark far out, and the centre too.", "Densities of states are of both spins, and are converged to about 5%, except beside narrow peaks and in dips. Those at the Fermi level are averaged over about 0.1 eV, so beside a steep edge they take in its tail.", "The d shell of Y is wide enough to take in part of the neighbours' states, so its weight in the filled states and at the Fermi level can be too high.", "These states are calculated without spin–orbit coupling, which would split Au 5d."], "caution": "Some of these results are doubtful; see the notes after them.", "values": {"filled_shells": {"Y 4d": {"electrons_per_atom": 1.9, "centre_eV": -3.24, "lower_mark_eV": -6.7, "upper_mark_eV": -0.3}, "Au 5d": {"electrons_per_atom": 9.7, "centre_eV": -4.57, "lower_mark_eV": -6.5, "upper_mark_eV": -2.7}, "Ga 4s": {"electrons_per_atom": 1.3, "centre_eV": -7.44, "lower_mark_eV": -9.9, "upper_mark_eV": -1.3}, "Ga 4p": {"electrons_per_atom": 2.6, "centre_eV": -4.5, "lower_mark_eV": -7.7, "upper_mark_eV": -0.6}}, "states_at_the_fermi_level_per_eV_per_atom": 0.32, "mean_states_per_eV_per_atom_in_ranges_from_the_fermi_level": {"−1.5 to 0 eV": 0.3, "−0.3 to 0 eV": 0.3, "0 to 0.3 eV": 0.36, "0 to 1.5 eV": 0.38}, "shares_at_the_fermi_level_percent": {"Au 5d": 24, "Y 4d": 18, "Ga 4p": 11, "Ga 4s": 2, "the rest": 46}, "states_at_the_fermi_level_per_eV_per_atom_of_its_element": {"Y 4d": 0.74, "Au 5d": 0.088, "Ga 4s": 0.088, "Ga 4p": 0.43}}, "structure": {"cell": {"a": 5.445, "b": 13.612, "c": 6.939, "beta": 108.8}, "sites": [["Y", "2a", 0, 0, 0], ["Au", "2c", 0, 0, 0.5], ["Au", "4e", 0.25, 0.25, 0], ["Au", "8j", 0.0722, 0.3969, 0.2151], ["Au", "8j", 0.1462, 0.1724, 0.3493], ["Ga", "2d", 0, 0.5, 0.5]], "relaxed_in": "r²SCAN", "starting_structure": "a calculated one from the Alexandria database"}, "ground_state": {"method": "r²SCAN", "program": "our DFT code", "energy_above_hull_meV_per_atom": 59, "magnetic_order": "none"}, "notes_on_the_results": {"notes": ["Within 1.5 eV of the Fermi level the density of states, per eV and atom and averaged over about 0.1 eV, is highest (0.42) at +0.50 eV. Within 1.5 eV of the Fermi level it is lowest (0.28) at −1.35 eV.", "The rest of the states lies in shells that aren't named, such as most elements' outer s, or in no orbital, as between the atoms. At the Fermi level it is so large that the named shells are a poor description. Most metals' empty p shells aren't projected on, so their neighbours' counts and shares take in part of that weight."]}, "run_times": {"this_property": ["Our DFT code, r²SCAN single point with density of states (13 atoms, 384 k-points, 1,960-point k-mesh for the density of states): 2.1 min on 16 vCPUs (Intel Xeon)."]}}